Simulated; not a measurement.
{"formula": "Y6SbP4", "space_group": "Cmcm", "property": "orbital make-up of the electronic states", "method": {"name": "r²SCAN, with Löwdin's projections of the states", "program": "our DFT code", "known_error": "In our tests on 61 crystals, our DFT code and VASP agreed within 0.05 eV on a centre and 1 point on a share nine times in ten, but another choice of orbitals often changes a share by 10 to 60% of itself, and typically moves a centre by 0.1 eV, or by 0.3 for an early metal's d and 0.7 for a metal's p."}, "notes": ["Our DFT code projects the states on free atoms' orbitals, made orthogonal by Löwdin's method, and our own script averages over energy, so counts and shares are approximate.", "A shell's centre is the mean energy of the middle 80% of its filled states, over all its element's atoms, and its marks are the means around their 10% and 90% points. Its count includes its share of the bonds, so a formally empty shell has one too.", "Energies are from the Fermi level, and states are counted down to −17 eV. A shell may have gaps between its marks, so its centre is a mean and needn't be a level. Weight in a distant band can pull a mark far out, and the centre too.", "Densities of states are of both spins, and are converged to about 5%, except beside narrow peaks and in dips. Those at the Fermi level are averaged over about 0.1 eV, so beside a steep edge they take in its tail.", "The rest of the states lies in shells that aren't named, such as most elements' outer s, or in no orbital, as between the atoms. Most metals' empty p shells aren't projected on, so their neighbours' counts and shares take in part of that weight.", "The d shell of Y is wide enough to take in part of the neighbours' states, so its weight in the filled states and at the Fermi level can be too high.", "These states are calculated without spin–orbit coupling, which would split Sb 5p."], "caution": "The crystal's structure or ground state is in some doubt; see the notes after the results.", "values": {"filled_shells": {"Y 4d": {"electrons_per_atom": 2.0, "centre_eV": null, "lower_mark_eV": null, "upper_mark_eV": -0.5}, "Sb 5s": {"electrons_per_atom": 1.5, "centre_eV": -9.74, "lower_mark_eV": -10.0, "upper_mark_eV": -8.9}, "Sb 5p": {"electrons_per_atom": 3.9, "centre_eV": -2.92, "lower_mark_eV": -4.2, "upper_mark_eV": -1.8}, "P 3p": {"electrons_per_atom": 4.0, "centre_eV": -3.07, "lower_mark_eV": -4.3, "upper_mark_eV": -2.2}}, "states_at_the_fermi_level_per_eV_per_atom": 0.36, "mean_states_per_eV_per_atom_in_ranges_from_the_fermi_level": {"−1.5 to 0 eV": 0.2, "−0.3 to 0 eV": 0.3, "0 to 0.3 eV": 0.38, "0 to 1.5 eV": 0.5}, "shares_at_the_fermi_level_percent": {"Y 4d": 86, "P 3p": 5, "Sb 5p": 1, "the rest": 8}, "states_at_the_fermi_level_per_eV_per_atom_of_its_element": {"Y 4d": 0.56, "Sb 5s": 0.004, "Sb 5p": 0.05, "P 3p": 0.052}}, "structure": {"cell": {"a": 4.064, "b": 13.244, "c": 20.356}, "sites": [["Y", "4a", 0, 0, 0], ["Y", "4c", 0, 0.1657, 0.25], ["Y", "8f", 0, 0.2723, 0.581], ["Y", "8f", 0, 0.4613, 0.1588], ["Sb", "4c", 0, 0.8381, 0.25], ["P", "8f", 0, 0.0936, 0.1248], ["P", "8f", 0, 0.3629, 0.0421]], "relaxed_in": "r²SCAN", "starting_structure": "a calculated one from the Alexandria database"}, "ground_state": {"method": "r²SCAN", "program": "our DFT code", "energy_above_hull_meV_per_atom": 0, "magnetic_order": "antiferromagnetic"}, "notes_on_the_results": {"notes": ["Part of Y 4d lies far down, among the s bands, which pull its lower mark down to −8.3 eV, and can pull its centre too, which comes out at −2.94 eV, so neither is given as a value.", "Within 1.5 eV of the Fermi level the density of states, per eV and atom and averaged over about 0.1 eV, is highest (0.68) at +1.15 eV. Within 1.5 eV of the Fermi level it is lowest (0.069) at −1.20 eV.", "The remaining notes are on the crystal's structure and ground state.", "DFT often gives a metal weak moments that the real one lacks, so this one's may not be real."]}, "run_times": {"this_property": ["Our DFT code, r²SCAN single point with density of states, 2 runs (44 atoms, 81 k-points, 320-point k-mesh for the density of states, spin-polarised): 5.6 min each on 16 vCPUs (AMD EPYC)."]}}